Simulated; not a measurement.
{"formula": "Ni0.625Zn0.375O", "space_group": "Fm-3m", "property": "random alloy", "of": {"alloy": "Ni1-xZnxO", "x": 0.375}, "method": {"name": "r²SCAN+U (U = 2.4 eV on Ni) on a special quasirandom cell of 64 atoms, at 0 K and without the entropy of mixing; the gap is HSE06's without spin–orbit coupling, from that cell's highest filled level to its lowest empty one", "program": "The DFT code, and icet 4.0 for the arrangement", "known_error": "In our tests on 44 magnetic insulators of 3d metals, HSE06 missed the measured gap, mostly an edge of absorption, by 0.7 eV on average, and was usually too wide."}, "notes": ["The gap is that of one small arrangement, whose outermost levels may lie on a few atoms, so it can differ in a larger cell.", "The cell's spins were started in the antiferromagnetic order that was found for NiO. No other start was tried, so a lower state may exist, and a real alloy's spins may be disordered. The mixing energy is taken from each end member's own lowest state, which for ZnO has no moments.", "r²SCAN+U can choose the wrong magnetic order for an end member, or give one to a crystal that really has none.", "The distances are means over each shared site's 6 nearest atoms.", "The formation energy is relative to Ni's fitted energy, hcp Zn and O₂'s fitted energy.", "Our list of phases has no other structure of this formula, so none was compared."], "structure": {"cell": {"a": 4.216}, "sites": [[{"Ni": 0.625, "Zn": 0.375}, "4a", 0, 0, 0], ["O", "4b", 0.5, 0.5, 0.5]], "relaxed_in": "r²SCAN+U", "starting_structure": "one between the relaxed NiO and ZnO, both begun in the structure of NiO, which is a measured one from the Crystallography Open Database"}, "values": {"band_gap_eV": 3.28, "mixing_energy_meV_per_atom": 5.6, "interaction_parameter_eV_per_shared_site": 0.048, "formation_energy_eV_per_atom": -1.368, "net_spin_moment_μB_per_atom": 0.0, "mean_sizes_of_spin_moments_in_atomic_spheres_μB": {"Ni": 1.67}, "density_g_per_cm3": 6.84, "volume_Å3_per_atom": 9.36, "volume_above_vegards_law_percent": 0.1, "mean_nearest_neighbour_distances_Å": {"Ni–O": 2.1, "Zn–O": 2.12}}, "ground_state": {"method": "r²SCAN+U", "program": "dft", "energy_above_hull_meV_per_atom": 44}, "notes_on_the_results": {"notes": ["Among measured and predicted phases the hull is of NiO (Fm-3m) and ZnO (P6_3mc), and lies 38 meV per atom below the end members in this structure, from which the mixing energy is taken.", "The search for the arrangement kept half of the Zn atoms on the sites of each direction of spin, as a random alloy has them on average.", "The structure is the supercell's average, in NiO's symmetry, and the atoms lie up to 0.03 Å from its sites. A learned potential took the relaxation's first steps, and DFT finished it."]}, "run_times": {"this_property": ["r²SCAN+U single point, 10 runs: from 2 s (2 atoms, 8×8×8 k-mesh, light settings) to 7 s (4 atoms, 1,323 k-points, spin-polarised) on 4 vCPUs (Intel Xeon), summing to 35 s.", "r²SCAN+U single point (64 atoms, 96 k-points, spin-polarised): 5.4 min on 16 vCPUs (Intel Xeon).", "r²SCAN+U relaxation, 2 runs (spin-polarised, 5 steps): 7 s (4 atoms, 256 k-points) and 10 s (2 atoms, 8×8×8 k-mesh) on 4 vCPUs (Intel Xeon).", "r²SCAN+U relaxation (64 atoms, 3×3×3 k-mesh, spin-polarised, 5 steps): 10 min on 16 vCPUs (Intel Xeon).", "r²SCAN+U single point with band energies, 2 runs (4 atoms, 1,323 k-points, spin-polarised): 10 s (bands at 35 k-points) and 11 s (bands at 156 k-points) on 4 vCPUs (Intel Xeon).", "r²SCAN+U single point with band energies, 2 runs (64 atoms, 96 k-points, spin-polarised): 10 min (bands at 7 k-points) and 18 min (bands at 96 k-points) on 16 vCPUs (Intel Xeon).", "The learned potential PET-MAD, first guess at the structure, which DFT may not use (2 atoms): 11 s on 4 vCPUs (AMD EPYC).", "r²SCAN single point, 2 runs (2 atoms): 4 s (432 k-points, spin-polarised) and 5 s (12×12×12 k-mesh) on 4 vCPUs (AMD EPYC).", "r²SCAN relaxation (2 atoms, 432 k-points, 5 steps): 5 s on 4 vCPUs (AMD EPYC).", "r²SCAN single point with band energies, 2 runs (2 atoms, 12×12×12 k-mesh): 4 s (bands at 5 k-points) and 5 s (bands at 108 k-points) on 4 vCPUs (AMD EPYC).", "The learned potential PET-OMat, relaxations of the shaken end members, with the choice of their supercell (64 atoms): 20 s on 4 vCPUs (Intel Xeon).", "icet and the learned potential PET-OMat, search for a special quasirandom structure, and its relaxation to start DFT from, 2 runs (64 atoms): 21 to 25 s each on 4 vCPUs.", "HSE06 single point (64 atoms, 8 k-points, spin-polarised): 5.4 min on 16 vCPUs (Intel Xeon).", "Together these used 13 vCPU-hours.", "Its runs, timed or not, include those on its pure end members."]}}